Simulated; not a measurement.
{"formula": "SiO2", "space_group": "Cmc2_1", "property": "Seebeck coefficient against doping and temperature", "of": {"carriers": "holes"}, "method": {"name": "Boltzmann equation at a constant relaxation time, on r²SCAN's bands with spin–orbit coupling", "program": "The DFT code and BoltzTraP2 26.3.1", "known_error": "In our only tests with gaps over 1 eV in r²SCAN, on three oxides and TiCoSb, whose gaps reach 2.2 eV, it fell short of all 14 measured coefficients, typically by a third. Our checks add no k-points between the lines that a note describes, so a value can occasionally be off by several times what they show, above all where many bands cross near an edge, as in a supercell."}, "notes": ["Each mass is that of one parabolic band with as many holes and the same conductivity or Seebeck coefficient.", "The values without an axis are for grains of all orientations side by side.", "While one sign of carrier conducts, the coefficient depends on how the relaxation time changes with energy, and not on its length. The second set of values has scattering in proportion to the density of states, which in doped crystals missed measurements by more, nearly always falling short, and sometimes had the wrong sign.", "Doping only moves the Fermi level in the static crystal's bands, which is crude at 10²¹ per cm³. Phonon drag and polarons are left out, and whether the crystal can be so doped or so heated isn't calculated.", "The remaining notes are on the crystal's structure and ground state.", "The gap in r²SCAN is typically 20 to 30% too narrow, by our tests."], "caution": "Some of these results are doubtful; see the notes after them.", "values": {"net_doping_per_cm3": [1e+18, 1e+19, 1e+20, 1e+21], "seebeck_coefficient_microvolt_per_K": {"300 K": [707, 509, 312, 127], "600 K": [772, 574, 376, 180], "900 K": [814, 615, 417, 221]}, "seebeck_coefficient_with_scattering_by_density_of_states_microvolt_per_K": {"300 K": [675, 477, 280, 91], "600 K": [741, 543, 345, 149], "900 K": [785, 587, 388, 192]}, "seebeck_coefficient_by_axis_microvolt_per_K": {"a": {"300 K": [699, 501, 305, 132], "600 K": [768, 570, 372, 175], "900 K": [805, 606, 408, 210]}, "b": {"300 K": [761, 562, 366, 174], "600 K": [808, 610, 411, 210], "900 K": [834, 636, 437, 237]}, "c": {"300 K": [697, 499, 300, 103], "600 K": [758, 559, 361, 165], "900 K": [808, 610, 412, 218]}}, "conductivity_over_relaxation_time_1e18_per_ohm_m_s": {"300 K": [0.0035, 0.035, 0.34, 2.9], "600 K": [0.0024, 0.024, 0.23, 2.1], "900 K": [0.0017, 0.017, 0.17, 1.6]}, "conductivity_over_relaxation_time_by_axis_1e18_per_ohm_m_s": {"a": {"300 K": [0.0037, 0.036, 0.35, 2.9], "600 K": [0.0024, 0.024, 0.23, 2.1], "900 K": [0.0017, 0.017, 0.17, 1.5]}, "b": {"300 K": [0.0016, 0.016, 0.16, 1.8], "600 K": [0.0016, 0.016, 0.16, 1.5], "900 K": [0.0013, 0.013, 0.13, 1.3]}, "c": {"300 K": [0.0052, 0.052, 0.51, 4.1], "600 K": [0.0031, 0.031, 0.31, 2.6], "900 K": [0.0022, 0.022, 0.22, 1.9]}}, "fermi_level_below_the_valence_band_top_eV": {"300 K": [-0.16, -0.1, -0.04, 0.04], "600 K": [-0.37, -0.25, -0.13, 0.0], "900 K": [-0.6, -0.43, -0.25, -0.06]}, "conductivity_mass_in_electron_masses": {"300 K": [8.1, 8.1, 8.2, 9.6], "600 K": [12, 12, 12, 14], "900 K": [16, 16, 16, 18]}, "seebeck_mass_in_electron_masses": {"300 K": [5.2, 5.2, 5.2, 4.9], "600 K": [4.3, 4.3, 4.3, 4.0], "900 K": [4.0, 4.0, 4.0, 3.8]}, "highest_power_factor_over_relaxation_time_1e10_W_per_m_K2_s": {"300 K": 5.1, "600 K": 6.7, "900 K": 7.7}, "doping_at_that_power_factor_per_cm3": {"300 K": 6e+20, "600 K": 9e+20, "900 K": 1e+21}, "seebeck_coefficient_at_that_power_factor_microvolt_per_K": {"300 K": 171, "600 K": 189, "900 K": 221}, "gap_of_these_bands_eV": 6.48}, "structure": {"cell": {"a": 14.031, "b": 17.374, "c": 5.054}, "sites": [["Si", "4a", 0, 0.1218, 0], ["Si", "4a", 0, 0.2262, 0.5], ["Si", "8b", 0.2043, 0.0487, 0.0664], ["Si", "8b", 0.2061, 0.2887, 0.5673], ["O", "4a", 0, 0.1535, 0.6996], ["O", "4a", 0, 0.1945, 0.1996], ["O", "8b", 0.0925, 0.279, 0.5477], ["O", "8b", 0.0924, 0.0692, 0.0478], ["O", "8b", 0.2288, 0.0193, 0.3607], ["O", "8b", 0.2322, 0.3767, 0.4992], ["O", "8b", 0.2414, 0.2688, 0.8633]], "relaxed_in": "r²SCAN", "starting_structure": "a calculated one from the Materials Project"}, "ground_state": {"method": "r²SCAN", "program": "dft", "energy_above_hull_meV_per_atom": 13, "magnetic_order": "none"}, "notes_on_the_results": {"notes": ["The holes are so heavy that they may hop rather than move in bands, which the calculation assumes.", "The bands have a gap of 6.48 eV, against a gap of 6.48 eV without spin–orbit coupling.", "Within 0.3 eV of their top, the valence bands have maxima at Γ (one valley), at the zone-boundary point k = (0, 1, 0) (one valley, 0.03 eV lower), at the zone-boundary point k = (0, 0, 0.5) (one valley, 0.08 eV lower), at the zone-boundary point k = (0, 1, 0) (one valley, 0.14 eV lower) and further off at other points. Here k is in the reciprocal axes of the conventional cell. Valleys with a barrier of under 15 meV between them count as one. Where two bands cross, the interpolation can make the crossing look like a valley.", "The sums count the calculated bands' states within 1.2 eV of the band edges, with BoltzTraP2's limit on the Fermi function's argument (fd._FD_XMAX) set to 60. For the second set, our script finds the mean squared velocity at each energy in bins of 0.005 meV, on up to eight randomly shifted k-meshes.", "BoltzTraP2 interpolated the bands from 208 k-points that symmetry leaves distinct, and misses further points near the edges by about 1 meV. The crystal's lattice planes lie up to 10.9 Å apart, so each k-point near a band edge was put on a line of 12 across the zone, at right angles to those planes. As a check, the sums were repeated with lines of half as many, with other random shifts. That changes the given tables of Seebeck coefficients and conductivities by 1% or less, with a coefficient's size taken as at least 86 μV/K and at most 500.", "The highest power factor is sought among the dopings of 10¹⁷ to 10²¹ per cm³ that give the coefficient the carriers' own sign, and leave the Fermi level within 0.5 eV of the gap. At 900 K it is still rising at one of those limits.", "The remaining notes are on the crystal's structure and ground state.", "The crystal lies 13 meV per atom above another structure of this formula, a measured one (COD 9005017) in space group P3_221."]}, "run_times": {"this_property": ["r²SCAN+SOC single point with band energies, 3 runs (36 atoms, 16 k-points): from 34 s (bands at 20 k-points) to 1.7 min (bands at 51 k-points) on 16 vCPUs, summing to 3.0 min.", "r²SCAN+SOC single point with band energies (36 atoms, 16 k-points, bands at 154 k-points): 9.0 min on 16 vCPUs (Intel Xeon).", "BoltzTraP2, band interpolation and Boltzmann transport, 2 runs (36 atoms, 42 bands): 44 s (208 irreducible k-points) and 45 s (129 irreducible k-points) on 4 vCPUs (AMD EPYC).", "BoltzTraP2, band interpolation and search for valleys (36 atoms, 42 bands, 60 irreducible k-points): 3 s on 4 vCPUs (AMD EPYC).", "Together these used 3.3 vCPU-hours."]}}